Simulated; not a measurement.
{"formula": "Cs2RbAlAs2", "space_group": "Ibam", "property": "relaxed structure and formation energy", "method": {"name": "r²SCAN+rVV10", "program": "dft"}, "notes": ["A learned potential took the relaxation's first steps, and DFT finished it. No distortion of lower symmetry was looked for, except any that an order of spins or orbitals brings, so the crystal may be unstable against one.", "The hull is built from a list of measured and predicted phases of these elements, in the same method. Most of those were relaxed by a learned potential and then loosely by DFT, which in a few left the potential's cell as it was.", "The formation energy is relative to bcc Cs, bcc Rb, fcc Al and grey As.", "Our list of phases has no other structure of this formula, so none was compared."], "caution": "Some of these results are doubtful; see the notes after them.", "values": {"formation_energy_eV_per_atom": -0.676, "energy_above_hull_meV_per_atom": 1, "cohesive_energy_eV_per_atom": 2.72, "band_gap_eV": 0.89, "gap_is_direct": true, "least_direct_gap_eV": 0.89, "density_g_per_cm3": 4.15, "volume_Å3_per_atom": 35.25, "magnetic_order": "none", "dimensions_of_bonding": 3, "is_polar": false, "nearest_neighbours_Å": {"Al–As": 2.55, "Rb–Rb": 3.39, "Cs–As": 3.52}, "neighbours": {"Cs": "4 As (1 at 3.52, 2 at 3.71 and 1 at 3.81 Å), 2 Al at 3.74 Å and 2 Rb at 3.89 Å [1 more As at 4.14 Å]", "Rb": "2 Rb at 3.39 Å, 4 As at 3.40 Å and 4 Cs at 3.89 Å", "Al": "4 As at 2.55 Å [AlAs₄ tetrahedron, angles 97 to 117°]", "As": "2 Al at 2.55 Å (83° apart), 2 Rb at 3.40 Å and 4 Cs (1 at 3.52, 2 at 3.71 and 1 at 3.81 Å)"}, "shortest_distances_of_other_pairs_Å": {"Al–Al": 3.39, "Rb–Al": 3.98}, "lowest_mixture_of_other_formulas": [{"formula": "Cs3Al2As3", "space_group": "P2_1/m", "share_of_atoms": 0.444, "formation_energy_eV_per_atom": -0.755, "structure_is_by_analogy": true}, {"formula": "Cs6AlAs3", "space_group": "P2_1/m", "share_of_atoms": 0.278, "formation_energy_eV_per_atom": -0.64, "structure_is_by_analogy": true}, {"formula": "Rb6AlAs3", "space_group": "P2_1/m", "share_of_atoms": 0.278, "formation_energy_eV_per_atom": -0.588, "structure_is_by_analogy": true}], "energy_above_that_mixture_meV_per_atom": 1}, "structure": {"cell": {"a": 7.968, "b": 15.682, "c": 6.771}, "sites": [["Cs", "8j", 0.2325, 0.3231, 0], ["Rb", "4a", 0, 0, 0.25], ["Al", "4b", 0.5, 0, 0.25], ["As", "8j", 0.1706, 0.585, 0]], "relaxed_in": "r²SCAN+rVV10", "before_relaxation": {"source": "a calculated one from the Alexandria database", "space_group": "Ibam", "cell": {"a": 8.236, "b": 16.037, "c": 6.9}, "sites": [["Cs", "8j", 0.2131, 0.3237, 0], ["Rb", "4a", 0, 0, 0.25], ["Al", "4b", 0.5, 0, 0.25], ["As", "8j", 0.1709, 0.5816, 0]]}}, "notes_on_the_results": {"notes": ["Through its 4 As, Al shares edges with 2 Al. That count leaves out Cs and Rb.", "No moments survive from a start with parallel spins.", "The band gap is direct, at Γ.", "At its size, the gap in r²SCAN+rVV10 is typically 20 to 40% too narrow, by our tests, and can be under half the real one."], "on_the_method": {"known_error": "On compounds with a large volume per atom in our tests, it missed measured formation enthalpies by 0.06 eV per atom and volumes by 1.7% on average. Its competing phases and elements may have used any of our builds. Put on one zero, their energies agreed within 0.13 meV per atom in nine of ten, but about one magnetic run in fifty ended in another state."}}, "run_times": {"relaxation_and_ground_state": ["The learned potential PET-MAD, first guess at the structure, which DFT may not use (12 atoms): 11 s on 4 vCPUs (Intel Xeon).", "r²SCAN+rVV10 single point (12 atoms, 24 k-points, spin-polarised): 19 s on 4 vCPUs (Intel Xeon).", "r²SCAN+rVV10 relaxation, 2 runs (12 atoms): 4 s (96 k-points, 2 steps) and 8 s (48 k-points, 7 steps) on 16 vCPUs.", "r²SCAN+rVV10 single point with band energies (12 atoms, 48 k-points, bands at 54 k-points): 9 s on 16 vCPUs (Intel Xeon).", "r²SCAN+rVV10 single point with band energies (12 atoms, 48 k-points, bands at 9 k-points): 12 s on 4 vCPUs (AMD EPYC).", "Together these used 8.4 vCPU-minutes."]}}